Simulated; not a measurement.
{"film": "NiSi2", "face": "NiSi₂(111)", "precursor": "Ni(dmap)2", "co_reactants": ["Si2Cl6", "H2"], "abbreviations": {"Hdmap": "1-dimethylamino-2-propanol, C5H13NO", "dmap": "1-dimethylamino-2-propoxide, C5H12NO"}, "about": "A calculated cycle of thermal atomic layer deposition (ALD), in growth on one face of the film itself, so it says nothing of nucleation on another material. Its values are calculated, and use a measurement only where they say so. The precursor and the process may never have been tried, and volatility wasn't calculated. * marks an adsorbed species, (g) a gas and (s) a solid. Formulas show which atoms are joined, and no multiple bonds.", "caveat": "In rev-vdW-DF2's tests of this slab with Cl, CO and an adatom, a finer k-mesh than the energies' moved an energy of adsorption by up to 0.02 eV (2.5%), a wider cell (where the site was the same) by 0.009 eV (1.1%), and more held layers by 0.01 eV (1.2%), where the percentages are of those energies' mean size.", "series": ["Thermal ALD on NiSi₂(111) with Si2Cl6 and then H2, in which the metal's precursor changes", "Thermal ALD on NiSi₂(111) from Ni(dmap)2, in which the co-reactant changes", "Thermal ALD from Ni(dmap)2 and Si2Cl6 and then H2, in which the film or its face changes"], "conditions": "Ni(dmap)2 at 10 Pa for 2 s, then Si2Cl6 at 100 Pa for 10 s, then H2 at 100 Pa for 10 s, each followed by 5 s in vacuum.", "method": {"slab": "The slab was cut from the crystal at rev-vdW-DF2's lattice (a = 5.437 Å), and is 10.9 Å thick, with its lowest 50% of atoms held and Si outermost. In rev-vdW-DF2 it had the lowest surface energy of 18 endings of 9 low-index faces that aren't polar, each in its smallest cell, at chemical potentials midway between those of the film's equilibria with its two neighbouring solids.", "dft": "Plane-wave PAW DFT in our DFT code. Each adsorbed fragment and each step was calculated alone on a slab about 11 to 14 Å wide. Learned potentials proposed poses and paths, and rev-vdW-DF2 gave the structures and the adsorbates' harmonic vibrations. r²SCAN+rVV10, optB88-vdW and RPBE are single points on those. optB88-vdW is close kin to rev-vdW-DF2, so their agreement shows little. RPBE has no dispersion, and can leave a molecule unbound on those structures, which acts as a false barrier to its landing, so its kinetics means little for bulky precursors.", "network": "The steps were listed by rule: the loss of each ligand, the scissions of small fragments, chosen transfers of H and of ligands, and the ways to volatile products. A step outside that list may be faster. A metal complex or silane that any of our cycles doses is taken only in the pose in which it lands, even where a step makes it on the face. Some have a form that is lower by 0.2 to about 2 eV, so such a step can be far too slow. A larger ligand breaks down only by the one or two routes that a rough search with the learned potential PET-MAD found easiest, and takes H in one order. That choice matters: for one Ru precursor, adding other cycles' carbon fragments cut the growth 7 to 600 times, and the precursor's own deposition thousands of times.", "rates": "Harmonic transition-state theory, on the adsorbates' own modes less a saddle's lowest, with those under 50 cm⁻¹ raised to that, and ideal gases with their full entropy. There's no tunnelling, and equivalent paths count once. Diffusion and a molecule's landing in its adsorbed state are assumed to have no barrier. An atom joins or leaves a solid, with no barrier, as a bare adatom. On a flat face a lone one usually lies well above the solid, so the last ligand may leave more easily at a real step or island. A metal atom can also do so with one of the face's O, as at a kink, and in a further run with one halogen. Either can give etching, which may or may not be real. Where DFT's layers of a compound film's own elements, or of Al or Zn, gather into islands, atoms also pass straight between those and the solids, which can speed etching as well as growth, though a step's values are a lone adatom's. Other atoms first have to leave theirs.", "simulation": "Our own mean-field rate equations, with 15 sites a nm² and nothing fitted to measurements, ran from the clean face for up to 100 cycles. Residues can go on building up for thousands, so even a growth that isn't marked as still changing may later fall, or stop. By-products never return, one with a metal, Si or B but no C or H leaves no faster than its vapour pressure in that functional allows (where it isn't also a reactant, and the calculated solids and 100 Pa of O2 can make it up; RPBE's is often many powers of ten above the others', and can give false etching), and the face keeps its structure. In a cycle, residues stay on top and block the face, and a solid that their chemical potentials favour is only noted. The precursor was also run by itself, on the steps that all its cycles on this face share, and once more with its metal's carbides, nitrides, oxides and phosphides free to grow and one atomic layer of the film within reach. Any carbon of its own can also become graphite, with no barrier, in a third such run, and in no other. In those three its own O, and its N except on a nitride, are crowded as its other fragments are. No other solid has a surface of its own, so the model can miss the growth of an oxide that ends a real window. The cycles ended sooner only where they repeated exactly, or were very slow to integrate. Any others are marked as still changing if their deposit varied by over 5% plus 0.005 atoms a nm² in the last 30, unless they swing. A swing's mean can depend on the time steps. The metal and each calculated compound of the film's two elements can grow, with no barrier to nucleation or to mixing, though a bare metal atom reaches a compound only through its pure solid, and one atomic layer of the earlier film can react in each cycle, or in the whole of a reactant's run by itself. Many windows rest on that depth. Si or B that nothing takes up stays adsorbed, so its dose limits itself by assumption. Bare foreign adatoms that are under 1e-20 a site name no solid, unless the face also holds islands of them, or bare carbon chains.", "crowding": "A fragment's binding weakens as in DFT's layers of it, or of one with the same two or more atoms other than H, and steeply beyond the densest, which a small cell can make too sharp for a large ligand. Any other, and NH3, is raised by the layer's spreading pressure times its van der Waals footprint, and if it's volatile by at most its binding. Any attraction in DFT's layers is left out, unless single atoms gather into islands. A gas with a calculated vapour pressure counts as volatile above 1e-4 Pa, a sharp switch that can itself start or stop the growth. Only this cycle's own layers lend their curves, so another cycle on this face may crowd the same fragment differently. A molecule that may lie on top of the layer takes almost no room, so one that evaporates slowly can pile up past a layer. A metal complex's saddle is raised as its reactants are, and any other by the mean of its two sides. There are no hydrogen bonds between unlike species, so NH3 and H2O are hindered too much. In 5678 of our rev-vdW-DF2 calculations of a fragment or a saddle in a layer of another, made after this rule was chosen, the mean rise was 0.52 eV, and 0.80 eV by this rule, whose mean error was 0.50 eV (77% of the rises' mean size). 40% of those layers were of O, CO, Cl or F, and 75% on pure metals. A full layer can jam, since a step's products need their whole size in it, which can give a false lack of growth. Growth can be very sensitive to those sizes: making one residue 7% smaller cut one cycle's a hundredfold, and giving fragments that differ only in H their own sizes, in place of one, moved some onsets by over 200 K, in several functionals alike. The model also assumes that H crowds only H, that bare metal atoms crowd only each other, that a co-reactant's own O, N, halogen, Si, B, Al or Zn species crowd only each other (but for O beside a halide or oxide precursor), and that all the rest crowd each other. In DFT's layers those groups do crowd each other. The assumption stands in for a real layer's defects and for reactions on top of it, so the groups' amounts can add up to more than a real face holds. One further run has a single group. Where a layer was calculated in two cells, and its lone fragment binds more strongly in the wider one than in the narrower, that gain is left out, as is any smaller repulsion."}, "checks_against_measurements": ["This model missed our pass mark against published processes (70% of each outcome right, and temperatures within 50 K, better than guessing their median and 75% in order). So did an earlier version, whose cases guided its changes. It ran at its own doses, on flat faces, and is fitted to no case, but wasn't built blind to any. Growth counted, self-limited or not, at any temperature that the paper tried, unless one foreign solid stayed favoured. The figures are rev-vdW-DF2's. Its new cases are too few for a pass. Of 6 processes that grew the metal, it grew it in 3, but all of those are just old cases with one more dose. In 6 that grew an oxide or a nitride, it grew no metal, but nothing else either. For 7 precursors, its temperatures of decomposition were a mean 219 K from the published ones (42% of the absolute temperature; +162 K with its sign), or 120 K (23%; +40 K) if their carbon can become graphite, against 85 K for guessing their median. Many of the published ones are only upper bounds, and one is disputed. On the old cases, which are no test of the changes, it grew the metal in 19 of the 24 that did (RPBE in 4, and rev-vdW-DF2 in 2 if every adsorbate crowds every other), and wrongly in 3 of the 11 that didn't. It was off by 78 K (16%; +58 K) in 18 lowest reported temperatures of growth, against 47 K for guessing, and by 267 K (50%; +255 K) in 8 of decomposition, or 126 K (24%; +37 K) with graphite, against 86 K. Temperatures outside 50 to 650 °C count as those ends, and without graphite 9 of the 15 precursors didn't decompose below 650 °C. Most of the processes that grew the metal burn the ligands of Ru, Rh or Ir, and none confirms the model's growth from a chloride, or of a silicide or an aluminide.", "Against the tabulated enthalpies of 26 whole reactions of 12 precursors (halides, carbonyls and RuO₄), for each molecule of precursor, the mean absolute error was 1.57 eV (47% of the mean size) in rev-vdW-DF2, 1.59 (47%) in r²SCAN+rVV10, 1.94 (57%) in optB88-vdW and 1.76 (52%) in RPBE. Every one was too far uphill in every method, so the methods' spread doesn't show this error. VASP repeated three of them in all but RPBE, and was a further 0.05 to 0.36 eV uphill (2% to 13% of the error). In rev-vdW-DF2, 93 differences between them of over 0.3 eV (5.1 on average) were 15% off, and 95% had the right sign. So rev-vdW-DF2 missed our pass mark (0.5 eV and 15%). For 3 that burn two precursors' ligands, the mean absolute error was 5.53 eV (8.9% of the mean size) in rev-vdW-DF2, 4.46 (7.1%) in r²SCAN+rVV10, 5.67 (9.1%) in optB88-vdW and 4.88 (7.8%) in RPBE. So rev-vdW-DF2 missed our pass mark (the same).", "Against 15 barriers of small molecules on Ru, Rh, Ir and NiAl, derived from measurements (three are those of functionals that match molecular beams, one of them RPBE), the mean absolute error was 0.41 eV (46% of the mean size) in rev-vdW-DF2, 0.50 (55%) in r²SCAN+rVV10, 0.35 (39%) in optB88-vdW and 0.16 (18%) in RPBE. On average rev-vdW-DF2 put the 7 from the gas 0.56 eV (77%) too low, the 5 splittings on the surface 0.29 eV (31%) too low and the 3 recombinations 0.28 eV (22%) too high. In rev-vdW-DF2, 29 differences between them of over 0.2 eV (0.87 on average) were 58% off, and 86% had the right sign. So rev-vdW-DF2 missed our pass mark (0.2 eV and 25%, with differences under 50% off and 85% right in sign). RPBE met it. Trends between faces are barely tested. No measured case had a halogen, a precursor or a large ligand, or was on Mo or a silicide.", "Against 9 binding energies of H, O and small molecules on Ru, Rh and Ir, derived from measurements, the mean absolute error was 0.33 eV (29% of the mean size) in rev-vdW-DF2, 0.49 (43%) in r²SCAN+rVV10, 0.33 (29%) in optB88-vdW and 0.29 (25%) in RPBE. In rev-vdW-DF2, all of them were too strong. RPBE's error is mostly that of NH₃ and two alkanes, which it binds too weakly or not at all. In rev-vdW-DF2, 7 differences between them of over 0.2 eV (0.61 on average) were 25% off, and 100% had the right sign. So rev-vdW-DF2 missed our pass mark (0.2 eV and 25%, with differences under 50% off and 85% right in sign). Trends between faces are barely tested. No measured case had a halogen, a precursor or a large ligand, or was on Mo or a compound."], "this_network": {"fragments": 101, "steps": {"with a saddle": 148, "with no saddle on their lowest proposed path": 5, "with an estimated top": 6, "dropped, since a fragment of theirs falls apart by itself": 2}, "layers": 23}, "how_steps_are_given": "Each functional's list is the reaction energy and the barrier (electronic, in eV), and log10 of the rate constant per second at 200, 300 and 400 °C. All are for the bare face, and count from reactants that lie apart, so crowding changes them. A rate is the constant times each reactant's coverage, and a landing's is for one site at its dose's pressure. The bonds and the prefactor are rev-vdW-DF2's, and the prefactor goes with the electronic barrier at 300 °C. The lists of fastest steps rank only scissions, chosen transfers and desorption, and not additions or most other reverse steps, which may be faster.", "cycle": {"simulation": "rev-vdW-DF2's at 475 °C", "outcome": "self-limited growth, off the film's composition, with solid SiO2 favoured", "its last cycle's balance for each Ni atom, to two figures, without traces but with side reactions, which an endless supply of gas can make huge": "Ni(dmap)2(g) + 2.7 Si2Cl6(g) + 2.7 H2(g) → 0.019 Ni3Si2(s) + 0.92 NiSi(s) + CH3N(CH3)CH2C(CH3)O(g) + 0.23 CH3CHCH2(g) + 0.99 CH3NCH2(g) + 4.4 SiCl2(g) + 0.18 HCHO(g) + 0.85 C2H2(g) + 0.34 CH3(g) + 7.3 HCl(g) + 0.79 H2O(g)", "route": "One closed route along that cycle's net flows, for one unit of NiSi. Others run beside it, so its net reaction needn't be the balance. On balance this route takes up no H2.", "net": {"reaction": "Ni(dmap)2(g) + 1/2 Si2Cl6(g) → NiSi(s) + CH3N(CH3)CH2C(CH3)O(g) + CH3NCH2(g) + 3/2 C2H2(g) + 3 HCl(g) + H2O(g)", "electronic energy, and free energy at 200, 300 and 400 °C with each gas at 1 bar, in eV": {"rev-vdW-DF2": [6.63, 1.11, 0.11, -0.89], "r²SCAN+rVV10": [7.45, 1.94, 0.94, -0.07], "optB88-vdW": [6.9, 1.39, 0.38, -0.62], "RPBE": [4.99, -0.53, -1.53, -2.53]}, "agreement": "The functionals disagree on the sign at 300 °C, where they differ by up to 2.47 eV, or 334% of its mean size.", "by_other_methods": {"about": "Enthalpy at 298 K, partly from measurement. The gases and the solid's free atoms are in each method, in Gaussians, with rev-vdW-DF2's vibrations. The atoms condense by their elements' measured enthalpies of sublimation (CRC Handbook, 2000), and a compound forms from its elements in rev-vdW-DF2. It has no spin–orbit coupling, whose lowering of a heavy atom would put deposition further downhill. No rate or simulation uses it. Against the tabulated enthalpies of 12 reductions of gaseous halides and oxides by H₂, the mean absolute error was 0.46 eV (20% of the mean size) in ωB97M-V, 0.55 (23%) in ωB97M(2) and 0.35 (15%) in CCSD(T). So ωB97M-V missed our pass mark (0.5 eV and 15%). On the 26 reactions by which the slabs' methods were checked, the mean absolute error was 0.72 eV (21% of the mean size) in ωB97M-V, 0.85 (25%) in ωB97M(2) and 0.32 (9.4%) in CCSD(T). On the 3 that burn ligands, the mean absolute error was 1.68 eV (2.7% of the mean size) in ωB97M-V, 1.68 (2.7%) in ωB97M(2) and 0.32 (2.1%) in CCSD(T) (on the 1 that gave a value). No scored case had Rh or Ir. The double hybrid ωB97M(2) can break down on Ni and Co complexes: it gives 4.0 eV for Ni(CO)4 → Ni + 4 CO, over twice CCSD(T)'s 1.9. No scored case had Co.", "enthalpy_at_25_°C_eV": {"CCSD(T)": 6.2, "ωB97M-V": 5.82, "ωB97M(2)": 6.67}}}, "doses": [{"dose": "Ni(dmap)2", "sum": "2 NiSi(s) + Ni(dmap)2(g) → Ni3Si2(s) + CH3N(CH3)CH2C(CH3)O(g) + CH3NCH2(g) + 3/2 C2H2(g) + 5/2 H2(g) + O*", "steps": [{"step": "Ni(dmap)2(g) → Ni(dmap)2*", "rev-vdW-DF2": [-1.5, 0.0, 3.7, 3.7, 3.6], "r²SCAN+rVV10": [-1.72, 0.0, 3.7, 3.7, 3.6], "optB88-vdW": [-1.69, 0.0, 3.7, 3.7, 3.6], "RPBE": [0.05, 0.05, -3.4, -3.0, -2.7]}, {"step": "Ni(dmap)2* → Ni(CH3N(CH3)CH2C(CH3)O)(dmap)* + H*", "note": "Its top isn't a converged saddle, but is held where a learned potential's was.", "rev-vdW-DF2": [-1.56, 9.0, 9.9, 10.6], "r²SCAN+rVV10": [-1.64, 0.41, 11.4, 11.9, 12.3], "optB88-vdW": [-1.55, 0.57, 9.7, 10.5, 11.0], "RPBE": [-0.99, 0.69, 8.4, 9.4, 10.1], "log10_prefactor": 15.5}, {"step": "Ni(CH3N(CH3)CH2C(CH3)O)(dmap)* → Ni(dmap)* + CH3N(CH3)CH2C(CH3)O*", "rev-vdW-DF2": [-1.32, 9.0, 9.7, 10.2], "r²SCAN+rVV10": [-1.32, 0.45, 8.2, 9.0, 9.6], "optB88-vdW": [-1.23, 0.39, 8.9, 9.6, 10.1], "RPBE": [-1.33, 0.4, 8.7, 9.5, 10.0], "bonds_at_the_saddle": "Ni–O 2.02 Å", "log10_prefactor": 13.0}, {"step": "Ni(dmap)* → Ni* + dmap*", "note": "Its lowest proposed path had no saddle. Any further barrier is the height of a pose on that path over the lowest one.", "rev-vdW-DF2": [0.15, 0.58, 8.5, 9.6, 10.4], "r²SCAN+rVV10": [0.15, 0.64, 7.9, 9.1, 10.0], "optB88-vdW": [0.18, 0.56, 8.7, 9.8, 10.6], "RPBE": [0.2, 0.3, 10.8, 11.3, 11.6], "log10_prefactor": 14.7}, {"step": "dmap* → CH3N(CH3)CHCH(CH3)O* + H*", "rev-vdW-DF2": [0.61, 1.4, 1.0, 3.3, 5.0], "r²SCAN+rVV10": [0.58, 1.5, 0.0, 2.5, 4.3], "optB88-vdW": [0.56, 1.38, 1.2, 3.6, 5.2], "RPBE": [0.48, 1.07, 4.5, 6.3, 7.5], "bonds_at_the_saddle": "C–H 2.03 Å", "log10_prefactor": 15.7}, {"step": "CH3N(CH3)CHCH(CH3)O* → CH3N(CH2)CHCH(CH3)O* + H*", "note": "Its lowest proposed path had no saddle. Any further barrier is the height of a pose on that path over the lowest one.", "rev-vdW-DF2": [-0.25, 0.82, 5.1, 6.5, 7.5], "r²SCAN+rVV10": [-0.42, 0.79, 5.4, 6.8, 7.8], "optB88-vdW": [-0.24, 0.83, 4.9, 6.4, 7.5], "RPBE": [-0.11, 0.89, 4.4, 6.0, 7.1], "log10_prefactor": 13.7}, {"step": "CH3N(CH2)CHCH(CH3)O* → CH3CH(O)CHN(CH2)CH2* + H*", "rev-vdW-DF2": [-0.01, 0.86, 4.3, 5.7, 6.7], "r²SCAN+rVV10": [-0.05, 0.83, 4.6, 5.9, 6.8], "optB88-vdW": [-0.05, 0.85, 4.4, 5.8, 6.7], "RPBE": [0.04, 0.94, 3.5, 5.0, 6.1], "bonds_at_the_saddle": "C–H 1.86 Å", "log10_prefactor": 13.2}, {"step": "CH3CH(O)CHN(CH2)CH2* → CH3CHCHN(CH2)CH2* + O*", "rev-vdW-DF2": [0.14, 1.05, 2.9, 4.8, 6.2], "r²SCAN+rVV10": [0.13, 1.07, 2.7, 4.7, 6.0], "optB88-vdW": [0.09, 1.04, 3.0, 4.9, 6.2], "RPBE": [0.03, 1.2, 1.3, 3.5, 5.0], "bonds_at_the_saddle": "C–O 2.02 Å", "log10_prefactor": 14.1}, {"step": "CH3N(CH3)CH2C(CH3)O* → CH3N(CH3)CH2C(CH3)O(g)", "rev-vdW-DF2": [1.9, 1.9, 1.4, 4.7, 7.0], "r²SCAN+rVV10": [2.09, 2.09, -0.7, 3.0, 5.6], "optB88-vdW": [2.01, 2.01, 0.3, 3.8, 6.2], "RPBE": [0.32, 0.32, 13.0, 13.1, 13.1], "log10_prefactor": 21.4}, {"step": "CH3CHCHN(CH2)CH2* → CH2CHCHN(CH2)CH2* + H*", "rev-vdW-DF2": [0.62, 1.22, 1.5, 3.6, 5.0], "r²SCAN+rVV10": [0.58, 1.3, 0.7, 2.9, 4.4], "optB88-vdW": [0.56, 1.2, 1.8, 3.7, 5.1], "RPBE": [0.68, 1.16, 2.2, 4.1, 5.4], "bonds_at_the_saddle": "C–H 1.65 Å", "log10_prefactor": 14.3}, {"step": "CH2CHCHN(CH2)CH2* → CH2NCH2* + CH2CHCH*", "rev-vdW-DF2": [0.0, 1.41, -0.2, 2.2, 4.0], "r²SCAN+rVV10": [-0.12, 1.51, -1.4, 1.3, 3.1], "optB88-vdW": [-0.03, 1.39, 0.0, 2.4, 4.1], "RPBE": [-0.05, 1.33, 0.6, 2.9, 4.5], "bonds_at_the_saddle": "C–N 2.02 Å", "log10_prefactor": 14.6}, {"step": "CH2CHCH* → C2H2* + CH2*", "rev-vdW-DF2": [0.93, 1.98, -7.1, -3.6, -1.1], "r²SCAN+rVV10": [0.99, 2.15, -8.9, -5.0, -2.3], "optB88-vdW": [0.99, 1.96, -6.9, -3.4, -0.9], "RPBE": [1.16, 2.13, -8.7, -4.9, -2.2], "bonds_at_the_saddle": "C–C 2.38 Å", "log10_prefactor": 13.9}, {"step": "CH2* → CH* + H*", "rev-vdW-DF2": [0.52, 1.53, -1.7, 0.9, 2.7], "r²SCAN+rVV10": [0.57, 1.66, -3.1, -0.3, 1.7], "optB88-vdW": [0.45, 1.55, -1.9, 0.7, 2.6], "RPBE": [0.48, 1.54, -1.8, 0.7, 2.6], "bonds_at_the_saddle": "C–H 1.63 Å", "log10_prefactor": 14.3}, {"step": "CH2NCH2* + H* → CH3NCH2*", "rev-vdW-DF2": [-0.17, 0.61, 7.0, 8.1, 8.9], "r²SCAN+rVV10": [0.0, 0.78, 5.1, 6.5, 7.5], "optB88-vdW": [-0.22, 0.59, 7.2, 8.2, 9.0], "RPBE": [-0.42, 0.47, 8.4, 9.3, 9.9], "bonds_at_the_saddle": "C–H 1.77 Å", "log10_prefactor": 13.4}, {"step": "CH3NCH2* → CH3NCH2(g)", "rev-vdW-DF2": [1.36, 1.36, 3.8, 6.1, 7.8], "r²SCAN+rVV10": [1.5, 1.5, 2.3, 4.9, 6.7], "optB88-vdW": [1.41, 1.41, 3.2, 5.7, 7.4], "RPBE": [0.59, 0.59, 11.9, 12.9, 13.1], "log10_prefactor": 18.1}, {"step": "2 CH* → C2H2*", "times": "1/2", "rev-vdW-DF2": [-1.15, 0.94, 3.5, 5.2, 6.4], "r²SCAN+rVV10": [-1.45, 0.92, 3.7, 5.4, 6.6], "optB88-vdW": [1.02, 2.6, 4.5, 5.8], "RPBE": [-1.06, 0.98, 3.1, 4.9, 6.1], "bonds_at_the_saddle": "C–C 2.46 Å", "log10_prefactor": 13.5}, {"step": "C2H2* → C2H2(g)", "times": "3/2", "rev-vdW-DF2": [1.91, 1.91, -2.3, 1.1, 3.5], "r²SCAN+rVV10": [2.12, 2.12, -4.6, -0.8, 1.9], "optB88-vdW": [1.86, 1.86, -1.7, 1.6, 3.9], "RPBE": [1.28, 1.28, 4.4, 6.7, 8.2], "log10_prefactor": 17.9}, {"step": "2 H* → H2*", "times": "5/2", "rev-vdW-DF2": [0.52, 1.32, 0.0, 2.3, 3.9], "r²SCAN+rVV10": [0.79, 1.58, -2.8, 0.0, 1.9], "optB88-vdW": [0.54, 1.36, -0.5, 1.9, 3.5], "RPBE": [0.45, 1.36, -0.5, 1.9, 3.5], "bonds_at_the_saddle": "H–H 1.08 Å", "log10_prefactor": 13.9}, {"step": "H2* → H2(g)", "times": "5/2", "rev-vdW-DF2": [0.05, 0.05, 11.3, 11.2, 11.1], "r²SCAN+rVV10": [0.04, 0.04, 11.4, 11.3, 11.2], "optB88-vdW": [0.06, 0.06, 11.1, 11.1, 11.0], "RPBE": [-0.02, 0.0, 12.0, 11.8, 11.6], "log10_prefactor": 11.6}, {"step": "Ni* → Ni(s)", "reaction_energy_eV": {"rev-vdW-DF2": 0.28, "r²SCAN+rVV10": 0.28, "optB88-vdW": 0.23, "RPBE": 0.4}}, {"step": "3 NiSi(s) → Ni3Si2(s) + Si*", "times": "2/3", "reaction_energy_eV": {"rev-vdW-DF2": 0.52, "r²SCAN+rVV10": 0.54, "optB88-vdW": 0.48}}, {"step": "1/2 Ni(s) + Si* → 1/2 NiSi2(s)", "times": "2", "reaction_energy_eV": {"rev-vdW-DF2": -0.59, "r²SCAN+rVV10": -0.73, "optB88-vdW": -0.47, "RPBE": -0.49}}, {"step": "3/4 NiSi2(s) → 1/4 Ni3Si2(s) + Si*", "times": "4/3", "reaction_energy_eV": {"rev-vdW-DF2": 0.2, "r²SCAN+rVV10": 0.36, "optB88-vdW": 0.12, "RPBE": 0.12}}]}, {"dose": "Si2Cl6", "sum": "Ni3Si2(s) + 1/2 Si2Cl6(g) → 3 NiSi(s) + 3 Cl*", "steps": [{"step": "Si2Cl6(g) → Si2Cl6*", "times": "1/2", "rev-vdW-DF2": [-0.49, 0.0, 4.7, 4.6, 4.2], "r²SCAN+rVV10": [-0.51, 0.0, 4.7, 4.7, 4.3], "optB88-vdW": [-0.65, 0.0, 4.7, 4.7, 4.6], "RPBE": [0.38, 0.38, -4.0, -3.1, -2.4]}, {"step": "Si2Cl6* → SiCl2SiCl3* + Cl*", "times": "1/2", "rev-vdW-DF2": [-1.06, 5.7, 6.9, 7.7], "r²SCAN+rVV10": [-1.15, 0.8, 3.9, 5.4, 6.4], "optB88-vdW": [-1.06, 0.64, 5.6, 6.8, 7.6], "RPBE": [-0.78, 1.09, 0.8, 2.8, 4.2], "bonds_at_the_saddle": "Si–Cl 2.16 Å", "log10_prefactor": 12.4}, {"step": "SiCl2SiCl3* → SiCl3* + SiCl2*", "times": "1/2", "note": "In DFT further bonds parted beyond its top.", "rev-vdW-DF2": [-0.27, 0.56, 6.9, 7.9, 8.6], "r²SCAN+rVV10": [-0.26, 0.72, 5.2, 6.5, 7.5], "optB88-vdW": [-0.24, 0.57, 6.8, 7.8, 8.6], "RPBE": [-0.17, 0.89, 3.4, 5.0, 6.2], "bonds_at_the_saddle": "Si–Si 2.88 Å", "log10_prefactor": 12.9}, {"step": "SiCl3* → SiCl2* + Cl*", "times": "1/2", "rev-vdW-DF2": [0.07, 0.85, 3.6, 5.1, 6.2], "r²SCAN+rVV10": [0.15, 1.01, 1.8, 3.7, 5.0], "optB88-vdW": [0.09, 0.93, 2.7, 4.4, 5.6], "RPBE": [0.03, 1.05, 1.4, 3.3, 4.7], "bonds_at_the_saddle": "Si–Cl 2.32 Å", "log10_prefactor": 12.6}, {"step": "SiCl2* → SiCl* + Cl*", "rev-vdW-DF2": [-0.21, 0.19, 10.7, 11.0, 11.2], "r²SCAN+rVV10": [-0.26, 0.22, 10.4, 10.8, 11.0], "optB88-vdW": [-0.19, 0.22, 10.3, 10.7, 11.0], "RPBE": [-0.19, 0.22, 10.3, 10.7, 11.0], "bonds_at_the_saddle": "Si–Cl 2.41 Å", "log10_prefactor": 12.7}, {"step": "SiCl* → Cl* + Si*", "rev-vdW-DF2": [-0.56, 0.34, 9.0, 9.7, 10.1], "r²SCAN+rVV10": [-0.58, 0.38, 8.5, 9.2, 9.7], "optB88-vdW": [-0.59, 0.35, 8.9, 9.5, 10.0], "RPBE": [-0.55, 0.43, 8.1, 8.9, 9.4], "bonds_at_the_saddle": "Si–Cl 3.57 Å", "log10_prefactor": 12.6}, {"step": "Ni3Si2(s) + Si* → 3 NiSi(s)", "reaction_energy_eV": {"rev-vdW-DF2": -0.52, "r²SCAN+rVV10": -0.54, "optB88-vdW": -0.48}}]}, {"dose": "H2", "sum": "5/2 H2(g) + 3 Cl* + O* → 3 HCl(g) + H2O(g)", "steps": [{"step": "H2(g) → H2*", "times": "5/2", "rev-vdW-DF2": [-0.05, 0.0, 5.8, 5.7, 5.7], "r²SCAN+rVV10": [-0.04, 0.0, 5.8, 5.7, 5.7], "optB88-vdW": [-0.06, 0.0, 5.8, 5.7, 5.7], "RPBE": [0.02, 0.02, 5.8, 5.7, 5.7]}, {"step": "H2* → 2 H*", "times": "5/2", "rev-vdW-DF2": [-0.52, 0.8, 1.8, 3.0, 3.9], "r²SCAN+rVV10": [-0.79, 0.79, 1.9, 3.2, 4.0], "optB88-vdW": [-0.54, 0.83, 1.5, 2.8, 3.7], "RPBE": [-0.45, 0.91, 0.6, 2.1, 3.1], "bonds_at_the_saddle": "H–H 1.08 Å", "log10_prefactor": 10.1}, {"step": "Cl* + H* → HCl*", "times": "3", "rev-vdW-DF2": [1.38, 1.63, -3.2, -0.4, 1.7], "r²SCAN+rVV10": [1.62, 1.89, -6.0, -2.6, -0.3], "optB88-vdW": [1.44, 1.69, -3.9, -0.9, 1.2], "RPBE": [1.24, 1.66, -3.6, -0.6, 1.4], "bonds_at_the_saddle": "Cl–H 1.53 Å", "log10_prefactor": 14.0}, {"step": "HCl* → HCl(g)", "times": "3", "rev-vdW-DF2": [0.2, 0.2, 12.0, 12.2, 12.3], "r²SCAN+rVV10": [0.2, 0.2, 12.0, 12.2, 12.3], "optB88-vdW": [0.23, 0.23, 11.7, 11.9, 12.1], "RPBE": [-0.01, 0.0, 13.0, 13.1, 13.1], "log10_prefactor": 13.9}, {"step": "H* + O* → OH*", "rev-vdW-DF2": [-0.78, 0.72, 5.7, 6.9, 7.8], "r²SCAN+rVV10": [-0.86, 0.81, 4.8, 6.1, 7.1], "optB88-vdW": [-0.68, 0.81, 4.7, 6.1, 7.1], "RPBE": [-0.75, 0.88, 4.0, 5.5, 6.6], "bonds_at_the_saddle": "O–H 1.48 Å", "log10_prefactor": 13.3}, {"step": "OH* + H* → H2O*", "rev-vdW-DF2": [1.16, 1.65, -4.2, -1.2, 0.8], "r²SCAN+rVV10": [1.35, 1.85, -6.3, -3.0, -0.6], "optB88-vdW": [1.26, 1.77, -5.5, -2.4, -0.1], "RPBE": [1.13, 1.73, -5.1, -2.0, 0.2], "bonds_at_the_saddle": "O–H 1.32 Å", "log10_prefactor": 13.2}, {"step": "H2O* → H2O(g)", "rev-vdW-DF2": [0.26, 0.26, 12.7, 13.0, 13.1], "r²SCAN+rVV10": [0.35, 0.35, 11.8, 12.2, 12.5], "optB88-vdW": [0.25, 0.25, 12.9, 13.1, 13.1], "RPBE": [-0.05, 0.0, 13.0, 13.1, 13.1], "log10_prefactor": 15.3}]}]}, "competing_reactions": {"fastest_steps_of_each_reactant_and_ligand": {"Ni(dmap)2*": [{"step": "Ni(dmap)2* → Ni(CH3N(CH3)CH2C(CH3)O)(dmap)* + H*", "values": "as above"}, {"step": "Ni(dmap)2* → Ni(dmap)* + dmap*", "rev-vdW-DF2": [-3.48, 0.68, 6.1, 7.3, 8.2], "r²SCAN+rVV10": [-3.6, 0.48, 8.3, 9.1, 9.7], "optB88-vdW": [-3.34, 0.61, 6.8, 7.9, 8.7], "RPBE": [-3.08, 0.76, 5.3, 6.6, 7.6], "bonds_at_the_saddle": "Ni–N 2.08 Å", "log10_prefactor": 13.3}, {"step": "Ni(dmap)2* → Ni(dmap)2(g)", "rev-vdW-DF2": [1.5, 1.5, 3.5, 6.0, 7.8], "r²SCAN+rVV10": [1.72, 1.72, 1.2, 4.1, 6.2], "optB88-vdW": [1.69, 1.69, 1.5, 4.4, 6.4], "RPBE": [-0.05, 0.0, 13.0, 13.1, 13.1], "log10_prefactor": 19.3}], "Si2Cl6*": [{"step": "Si2Cl6* → Si2Cl6(g)", "rev-vdW-DF2": [0.49, 0.49, 12.4, 13.1, 13.1], "r²SCAN+rVV10": [0.51, 0.51, 12.2, 13.0, 13.1], "optB88-vdW": [0.65, 0.65, 10.7, 11.7, 12.4], "RPBE": [-0.38, 0.0, 13.0, 13.1, 13.1], "log10_prefactor": 17.4}, {"step": "Si2Cl6* → SiCl2SiCl3* + Cl*", "values": "as above"}, {"step": "Si2Cl6* → 2 SiCl3*", "note": "Its top isn't a converged saddle, but is held where a learned potential's was.", "rev-vdW-DF2": [-1.41, 2.0, 3.9, 5.2], "r²SCAN+rVV10": [-1.57, 1.26, -0.4, 1.9, 3.5], "optB88-vdW": [-1.39, 1.04, 1.9, 3.8, 5.1], "RPBE": [-0.98, 1.57, -3.8, -0.9, 1.2], "log10_prefactor": 12.9}], "H2*": [{"step": "H2* → H2(g)", "values": "as above"}, {"step": "H2* → 2 H*", "values": "as above"}], "dmap*": [{"step": "dmap* → CH3N(CH3)CHCH(CH3)O* + H*", "values": "as above"}, {"step": "dmap* → CH3N(CH3)CH2C(CH3)O* + H*", "rev-vdW-DF2": [0.61, 1.6, -1.9, 0.8, 2.7], "r²SCAN+rVV10": [1.58, -1.7, 0.9, 2.8], "optB88-vdW": [0.57, 1.58, -1.8, 0.9, 2.8], "RPBE": [0.76, 1.6, -1.9, 0.8, 2.7], "bonds_at_the_saddle": "C–H 2.25 Å", "log10_prefactor": 14.8}]}, "the_precursor_alone": {"about": "One dose and purge of the precursor on the clean face at 400 °C, in rev-vdW-DF2's simulation.", "gases_given_off_less_taken_up_per_nm2": {"H2(g)": 11, "CH3NCH2(g)": 10, "Ni(dmap)2(g)": -10, "CH3N(CH3)CH2C(CH3)O(g)": 10, "CH3CHCH2(g)": 9.8, "C2H2(g)": 0.2, "C2H4(g)": 0.029}, "left_on_each_nm2": {"O*": 10, "CH2CHCH*": 0.27}, "one_of_its_routes": "1/3 NiSi2(s) + Ni(dmap)2(g) → 2/3 Ni2Si(s) + CH3N(CH3)CH2C(CH3)O(g) + CH3CHCH2(g) + CH3NCH2(g) + H2(g) + O*", "steps": [{"step": "Ni(dmap)2(g) → Ni(dmap)2*", "values": "as above"}, {"step": "Ni(dmap)2* → Ni(CH3N(CH3)CH2C(CH3)O)(dmap)* + H*", "values": "as above"}, {"step": "Ni(CH3N(CH3)CH2C(CH3)O)(dmap)* → Ni(dmap)* + CH3N(CH3)CH2C(CH3)O*", "values": "as above"}, {"step": "Ni(dmap)* → Ni* + dmap*", "values": "as above"}, {"step": "dmap* → CH3N(CH3)CHCH(CH3)O* + H*", "values": "as above"}, {"step": "CH3N(CH3)CHCH(CH3)O* → CH3N(CH2)CHCH(CH3)O* + H*", "values": "as above"}, {"step": "CH3N(CH2)CHCH(CH3)O* → CH3CH(O)CHN(CH2)CH2* + H*", "values": "as above"}, {"step": "CH3CH(O)CHN(CH2)CH2* → CH3CHCHN(CH2)CH2* + O*", "values": "as above"}, {"step": "CH3N(CH3)CH2C(CH3)O* → CH3N(CH3)CH2C(CH3)O(g)", "values": "as above"}, {"step": "CH3CHCHN(CH2)CH2* → CH2CHCHN(CH2)CH2* + H*", "values": "as above"}, {"step": "CH2CHCHN(CH2)CH2* → CH2NCH2* + CH2CHCH*", "values": "as above"}, {"step": "CH2NCH2* + H* → CH3NCH2*", "values": "as above"}, {"step": "CH2CHCH* + H* → CH3CHCH*", "rev-vdW-DF2": [-0.1, 0.98, 2.8, 4.6, 5.9], "r²SCAN+rVV10": [0.04, 1.16, 0.9, 3.0, 4.5], "optB88-vdW": [-0.08, 2.3, 4.2, 5.5], "RPBE": [-0.33, 2.3, 4.2, 5.5], "bonds_at_the_saddle": "C–H 1.74 Å", "log10_prefactor": 13.2}, {"step": "CH3CHCH* + H* → CH3CHCH2*", "rev-vdW-DF2": [-0.3, 1.04, 1.2, 3.0, 4.3], "r²SCAN+rVV10": [-0.2, 1.16, -0.1, 1.9, 3.4], "optB88-vdW": [-0.26, 1.16, -0.1, 1.9, 3.4], "RPBE": [-0.08, 1.38, -2.4, 0.0, 1.7], "bonds_at_the_saddle": "C–H 1.70 Å", "log10_prefactor": 12.2}, {"step": "CH3CHCH2* → CH3CHCH2(g)", "rev-vdW-DF2": [1.07, 1.07, 7.2, 9.0, 10.3], "r²SCAN+rVV10": [1.23, 1.23, 5.4, 7.6, 9.1], "optB88-vdW": [1.1, 1.1, 6.8, 8.7, 10.1], "RPBE": [0.33, 0.33, 13.0, 13.1, 13.1], "log10_prefactor": 18.4}, {"step": "CH3NCH2* → CH3NCH2(g)", "values": "as above"}, {"step": "2 H* → H2*", "values": "as above"}, {"step": "H2* → H2(g)", "values": "as above"}, {"step": "Ni* → Ni(s)", "values": "as above"}, {"step": "2/3 NiSi2(s) → 1/3 Ni2Si(s) + Si*", "times": "2", "reaction_energy_eV": {"rev-vdW-DF2": 0.22, "r²SCAN+rVV10": 0.38, "optB88-vdW": 0.13, "RPBE": 0.14}}, {"step": "1/2 Ni(s) + Si* → 1/2 NiSi2(s)", "times": "2", "values": "as above"}]}, "by_thermodynamics": {"about": "Each reactant's most favourable overall reaction by itself or with the film, whatever its rate, among the calculated solids and this network's gases, by rev-vdW-DF2's free energy at 300 °C.", "Ni(dmap)2": {"reaction": "27/2 NiSi2(s) + Ni(dmap)2(g) → 1/2 Si3N4(s) + 29/2 NiSi(s) + SiO2(s) + 10 SiC(s) + 12 H2(g)", "electronic energy, and free energy at 200, 300 and 400 °C with each gas at 1 bar, in eV": {"rev-vdW-DF2": [-12.47, -20.58, -21.72, -22.88], "r²SCAN+rVV10": [-12.01, -20.13, -21.27, -22.43], "optB88-vdW": [-14.07, -22.19, -23.32, -24.49], "RPBE": [-8.52, -16.64, -17.78, -18.94]}, "agreement": "The functionals agree on the sign at 300 °C, where they differ by up to 5.54 eV, or 26% of its mean size."}, "Si2Cl6": {"reaction": "Si2Cl6(g) → 1/2 Si(s) + 3/2 SiCl4(g)", "electronic energy, and free energy at 200, 300 and 400 °C with each gas at 1 bar, in eV": {"rev-vdW-DF2": [-0.11, -0.41, -0.46], "r²SCAN+rVV10": [-0.16, -0.42, -0.46, -0.51], "optB88-vdW": [-0.07, -0.33, -0.38, -0.42], "RPBE": [-0.11, -0.38, -0.42, -0.47]}}, "H2": "none"}, "decomposition_in_the_gas": {"method": "Single points in Gaussian bases in our DFT code, on PBE0-D3(BJ) structures, for the single steps that a search with the learned potential OrbMol-v2 found likeliest. Saddles have transition-state theory's rates, and bonds that break without one a ceiling, from rejoining at every collision. The rates are for 10 Pa of the vapour in 100 Pa of N2, and are forward ones alone, so less is lost where the products rejoin. Surfaces, chains and routes of several steps aren't counted, and can be far faster. Against 5 measured rates of silanes' and aluminium alkyls' eliminations at high pressure, the rates were off by a mean factor of 18.1 in ωB97M-V, 19.8 in PBE0-D3(BJ) and 86.0 in r²SCAN-D4. As free-energy barriers, in ωB97M-V, 8 differences between them of over 0.2 eV (0.68 on average) were 29% off, and 100% had the right sign. So ωB97M-V missed our pass mark (tenfold, with differences under 50% off and 85% right in sign). No transition metal's rate was checked, nor the slowing at low pressure. These rates aren't in the simulation.", "Ni(dmap)2": {"fastest_at_400_°C": "Ni(dmap)2 → NiH(dmap) + CH3N(CH3)CH2C(CH3)O", "doubts": ["Some of these results are doubtful; see the notes after them."], "log10 of the calculated channels' forward rate per second at 200, 300 and 400 °C": {"ωB97M-V": [-4.7, -1.4, 0.9], "PBE0-D3(BJ)": [-3.3, -0.3, 1.9], "r²SCAN-D4": [-3.3, 0.2, 2.5], "ωB97M(2)": [-8.7, -3.2, 0.1], "CCSD(T)": [-6.8, -1.6, 0.8]}, "notes_on_the_results": {"doubts": ["The total lacks Ni(dmap)2 → Ni(dmap)(CH3) + CH3N(CH3)CH2CHO, which has no rate but may be faster.", "The fastest channel, Ni(dmap)2 → NiH(dmap) + CH3N(CH3)CH2C(CH3)O, needs a change of spin, so its real rate may be lower by many powers of ten.", "ωB97M-V's energy of Ni(dmap)2 → NiH(dmap) + CH3N(CH3)CH2C(CH3)O is 44 kJ/mol below CCSD(T)'s 293 (both electronic), so the main value is unsure.", "The energy of Ni(dmap)2 → NiH(dmap) + CH3N(CH3)CH2C(CH3)O by ωB97M(2) lies 49 kJ/mol outside the other functionals' 243 to 262 (all electronic). Either side may be wrong."]}}, "Si2Cl6": {"fastest_at_400_°C": "Si2Cl6 → SiCl4 + SiCl2", "log10 of the calculated channels' forward rate per second at 200, 300 and 400 °C": {"ωB97M-V": [-7.2, -3.5, -1.0], "PBE0-D3(BJ)": [-7.7, -3.9, -1.3], "r²SCAN-D4": [-7.7, -4.0, -1.3], "ωB97M(2)": [-8.3, -4.4, -1.7], "CCSD(T)": [-8.8, -4.8, -2.1]}}, "H2": {"fastest_at_400_°C": "H2 → 2 H", "log10 of a ceiling on the calculated channels' forward rate per second at 200, 300 and 400 °C": {"ωB97M-V": [-39.8, -31.6, -25.8], "PBE0-D3(BJ)": [-38.0, -30.1, -24.5], "r²SCAN-D4": [-39.4, -31.3, -25.6], "ωB97M(2)": [-39.8, -31.6, -25.8], "CCSD(T)": [-40.2, -31.9, -26.1]}}}}, "simulated_growth": {"about": "Simulated every 25 °C. Growth is the metal's atoms a nm² in the last cycle, and counts from 0.15. It's unlimited, as in chemical vapour deposition, if it's over 30 or if a dose of the precursor by itself still deposits over a quarter as much after 200 to 1,900 s of it, on the shared steps, which lack any traps or routes that this cycle's add. That deposit may then still be changing, by tenfold or more. What one reactant deposits otherwise is named at about that share, and etching is a net loss of the metal. Such rates assume an endless supply of gas. Self-limited growth needn't be saturated, since the cycle may clear the residues that stop a reactant by itself. A window is where growth is self-limited, the metal's share of the deposit is within 9 at.% of the film's, the precursor doesn't go on depositing with its residues, and no foreign solid is named. One is named only if it's favoured at the end of every dose (in unlimited growth, of the precursor's), among the elements and the incomplete set of compounds, nearly all binary, that were calculated. The face also has to hold over one atom a nm² of each of its foreign elements, even if only in whole ligands, so a solid may be favoured within a window too. Of several, the one that gains most for each of its atoms is named, though another may be more stable. All four functionals put every checked deposition from a halide, a carbonyl or RuO4 too far uphill, by about half of its enthalpy's mean size, so a lack of growth, or etching, may be false even where they agree.", "doubt": "Any metal from the precursor by itself grows at this compound face's rates, though it would soon cover the face, so such growth may be false. The precursor's carbon has no sink in the model's main runs, so any that stays shuts the face, and limits the growth by assumption. A lack of deposition by the precursor alone, or a window's upper end, is therefore no sign that it's stable. In the other limit, if its carbon can also become graphite with no barrier, which may be too easy, the precursor alone still stops up to 650 °C in rev-vdW-DF2. Other residues, or fragments that don't reach bare C, can still shut the face, so that is no sign of stability either. Growth counts as self-limited at 625 °C in rev-vdW-DF2, though it's unlimited at a lower temperature. Only thresholds tell the two apart, so it may still rise in step with the dose. Near or below the simulated amounts of O*, DFT's layers rebuild the face or react, so their saturation is unsure, and a real face may go on reacting.", "rev-vdW-DF2": {"outcomes": {"50 to 450 °C": "no growth of NiSi2, with solid SiO2 favoured", "475 to 550 °C": "self-limited growth, off the film's composition, with solid SiO2 favoured", "575 to 600 °C": "unlimited growth, off the film's composition, with solid SiO2 favoured", "625 °C": "self-limited growth, off the film's composition, with solid SiO2 favoured", "650 °C": "unlimited growth, off the film's composition, with solid SiO2 favoured"}, "°C": [100, 150, 200, 250, 300, 350, 400], "Ni in a cycle": [0, 0, 0, 0, 0, 0.0051, 0.026], "Si in a cycle": [0, 0, 0.0073, 0.006, 0.035, 0.015, 0.052], "Ni from the precursor alone, with no sink for its carbon": [0, 0, 0, 0.021, 0, 0, 0.005], "Ni from the precursor alone, if its residues can form solids, and its carbon graphite, with no barrier": [0, 0, 0, 0.021, 0, 0, 0], "still_changing_in_the_last_cycle": "225, 325 to 350 and 425 °C", "earlier_cycles_that_did_grow_where_the_last_doesn't,_if_ten_or_more": {"250 °C": 15, "275 °C": 14, "300 °C": 12}, "C left in broken ligands by its first dose": [6.4, 12, 17, 12, 6.0, 2.5, 0.86], "at_400_°C_where_the_cycles_give_no_growth": {"left_on_each_nm2": {"O*": 11, "Si*": 4.9, "Cl*": 0.096}, "most_limiting_step": "OH* + H* → H2O*, in the dose and purge of H2. Its barrier on the bare face is 1.65 eV. Made ten times faster both ways, it raises the growth a few cycles later from 0.026 to 0.36, the most of 32 tried that pile up no residue. Over the last 20 of 200 more cycles the mean growth is 0.35 with that haste, and 0.026 without."}}, "r²SCAN+rVV10": {"outcomes": {"50 to 450 °C": "no growth of NiSi2, with solid SiO2 favoured", "475 to 650 °C": "self-limited growth, off the film's composition, with solid SiO2 favoured"}, "°C": [100, 150, 200, 250, 300, 350, 400], "Ni in a cycle": [0, 0, 0, 0, 0.0051, 0.01, 0.039], "Si in a cycle": [0, 0, 0, 0.0062, 0, 0.016, 0.066], "Ni from the precursor alone, with no sink for its carbon": [0, 0, 0, 0, 0.024, 0, 0], "Ni from the precursor alone, if its residues can form solids, and its carbon graphite, with no barrier": [0, 0, 0, 0, 0.024, 0, 0], "earlier_cycles_that_did_grow_where_the_last_doesn't,_if_ten_or_more": {"300 °C": 22, "325 °C": 13, "350 °C": 13}, "C left in broken ligands by its first dose": [8.9, 10, 20, 19, 16, 5.8, 2.7], "at_400_°C_where_the_cycles_give_no_growth": {"left_on_each_nm2": {"O*": 11, "Cl*": 1.2}, "most_limiting_step": "OH* + H* → H2O*, in the dose and purge of H2. Its barrier on the bare face is 1.85 eV. Made ten times faster both ways, it raises the growth a few cycles later from 0.039 to 0.44, the most of 22 tried that pile up no residue. Over the last 20 of 200 more cycles the mean growth is 1.8e+02 with that haste, and 0.039 without."}}, "optB88-vdW": {"outcomes": {"50 to 525 °C": "no growth of NiSi2, with solid SiO2 favoured", "550 to 650 °C": "unlimited growth, off the film's composition, with solid SiO2 favoured"}, "°C": [100, 150, 200, 250, 300, 350, 400], "Ni in a cycle": [0, 0, 0, 0.0052, 0, 0, 0], "Si in a cycle": [0, 0, 0.022, 0, 0.026, 0, 0], "Ni from the precursor alone, with no sink for its carbon": [0, 0, 0, 0.027, 0.013, 0.014, 0.019], "Ni from the precursor alone, if its residues can form solids, and its carbon graphite, with no barrier": [0, 0, 0, 0.027, 0.013, 0.014, 0.019], "still_changing_in_the_last_cycle": "225 to 275 °C", "earlier_cycles_that_did_grow_where_the_last_doesn't,_if_ten_or_more": {"250 °C": 16, "275 °C": 16, "300 °C": 15, "325 °C": 12}, "C left in broken ligands by its first dose": [6.4, 16, 20, 18, 7.1, 6.2, 3.5], "at_400_°C_where_the_cycles_give_no_growth": {"left_on_each_nm2": {"O*": 11, "Cl*": 1.3, "Si*": 0.33}, "most_limiting_step": "OH* + H* → H2O*, in the dose and purge of H2. Its barrier on the bare face is 1.77 eV. Made ten times faster both ways, it raises the growth a few cycles later from 0.0017 to 0.006, the most of 39 tried that pile up no residue. Over the last 20 of 200 more cycles the mean growth is 0.0069 with that haste, and 0.0017 without."}}, "RPBE": {"outcomes": {"50 to 650 °C": "no growth of NiSi2"}, "°C": [100, 150, 200, 250, 300, 350, 400], "Ni in a cycle": [0, 0, 0, 0, 0, 0, 0], "Si in a cycle": [0, 0, 0, 0, 0, 0, 0], "Ni from the precursor alone, with no sink for its carbon": [0, 0, 0, 0, 0, 0, 0], "Ni from the precursor alone, if its residues can form solids, and its carbon graphite, with no barrier": [0, 0, 0, 0, 0, 0, 0], "C left in broken ligands by its first dose": [0, 0, 0, 0, 0, 0, 0], "at_400_°C_where_the_cycles_give_no_growth": {"left_on_each_nm2": {"Si*": 1.5}, "most_limiting_step": "Ni(dmap)2* → Ni(CH3N(CH3)CH2C(CH3)O)(dmap)* + H*, in the dose and purge of Ni(dmap)2. Its barrier on the bare face is 0.69 eV. Made ten times faster both ways, it raises the growth a few cycles later from 5.8e-05 to 0.00057, the most of 24 tried that pile up no residue. Over the last 20 of 200 more cycles the mean growth is 0.00054 with that haste, and 5.7e-05 without."}}, "rev-vdW-DF2, if every adsorbate crowds every other": {"50 to 600 °C": "no growth of NiSi2, with solid SiO2 favoured", "625 to 650 °C": "no growth of NiSi2"}, "rev-vdW-DF2, if a metal atom can join or leave the film with one halogen, as at a kink": {"50 to 450 °C": "no growth of NiSi2, with solid SiO2 favoured", "475 to 550 °C": "self-limited growth, off the film's composition, with solid SiO2 favoured", "575 to 600 °C": "unlimited growth, off the film's composition, with solid SiO2 favoured", "625 °C": "self-limited growth, off the film's composition, with solid SiO2 favoured", "650 °C": "unlimited growth, off the film's composition, with solid SiO2 favoured"}}, "one_simulated_cycle": {"about": "Cycle 24 of rev-vdW-DF2's simulation at 475 °C, on each nm². Only the largest amounts are given.", "doses": [{"dose": "Ni(dmap)2", "gases_given_off_less_taken_up": {"H2(g)": 0.39, "CH3N(CH3)CH2C(CH3)O(g)": 0.21, "Ni(dmap)2(g)": -0.21, "CH3NCH2(g)": 0.21, "C2H2(g)": 0.18, "CH3(g)": 0.056, "CH3CHCH2(g)": 0.048}, "left_after_its_purge": {"O*": 11, "Si*": 0.08}, "change_in_solids": {"NiSi(s)": -0.2, "Ni3Si2(s)": 0.096, "Ni2Si(s)": 0.055}}, {"dose": "Si2Cl6", "gases_given_off_less_taken_up": {"SiCl2(g)": 0.93, "Si2Cl6(g)": -0.57}, "left_after_its_purge": {"O*": 11, "Cl*": 1.6, "Si*": 0.062}, "change_in_solids": {"NiSi(s)": 0.54, "Ni3Si2(s)": -0.13, "Ni2Si(s)": -0.071}}, {"dose": "H2", "gases_given_off_less_taken_up": {"HCl(g)": 1.6, "H2(g)": -0.97, "H2O(g)": 0.16, "CH3(g)": 0.016, "HCHO(g)": 0.0063}, "left_after_its_purge": {"O*": 11, "Si*": 0.12}, "change_in_solids": {"NiSi(s)": -0.14, "Ni3Si2(s)": 0.035}}]}, "simulated_window_up_to_400_°C": {"rev-vdW-DF2": "none", "r²SCAN+rVV10": "none", "optB88-vdW": "none", "RPBE": "none", "agreement": "No functional has one.", "rev-vdW-DF2, if every adsorbate crowds every other": "none", "rev-vdW-DF2, if a metal atom can join or leave the film with one halogen, as at a kink": "none"}}